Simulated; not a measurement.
{"formula": "Sc2Ni9Sn", "space_group": "P4/mmm", "property": "relaxed structure and formation energy", "method": {"name": "r²SCAN", "program": "dft", "known_error": "On magnetic metals in our tests, it missed measured formation enthalpies by 0.08 eV per atom and volumes by 2% on average. Its competing phases and elements may have used any of our builds. Put on one zero, their energies agreed within 0.13 meV per atom in nine of ten, but about one magnetic run in fifty ended in another state."}, "notes": ["A learned potential took the relaxation's first steps, and DFT finished it. No distortion of lower symmetry was looked for, except any that an order of spins or orbitals brings, so the crystal may be unstable against one.", "The values with spin–orbit coupling rest on a further run, with no atom moved and the spins started along c. All the others leave it out.", "The hull is built from a list of measured and predicted phases of these elements, in the same method. Most of those were relaxed by a learned potential and then loosely by DFT, which in a few left the potential's cell as it was.", "In our tests the cohesive energies of 22 transition metals missed by 0.4 eV per atom on average, and a compound carries its elements' errors in proportion.", "The states at the Fermi level are averaged over about 0.1 eV.", "A label such as Ni1 counts that element's sites, in the structure's order.", "The formation energy is relative to hcp Sc (ferromagnetic in r²SCAN, unlike the real metal; the moments lower that metal by about 40 meV per Sc atom), ferromagnetic fcc Ni and grey Sn.", "Our list of phases has no other structure of this formula, so none was compared.", "r²SCAN puts grey tin, the reference for Sn, about 0.1 eV per atom too far below white tin, the metal (against the real difference in Mehl et al., arXiv:2010.07168). So a metal's formation energy can be about 0.1 eV too high for each Sn atom, as our fit to measured intermetallics also finds, with a wide scatter. That changes its energy above the hull only where elemental Sn is a competing phase."], "caution": "Some of these results are doubtful; see the notes after them.", "values": {"formation_energy_eV_per_atom": -0.285, "energy_above_hull_meV_per_atom": 41, "cohesive_energy_eV_per_atom": 4.72, "band_gap_eV": 0.0, "states_at_fermi_level_per_eV_per_atom": 0.72, "unenhanced_sommerfeld_coefficient_mJ_per_K2_per_mol_of_atoms": 1.7, "density_g_per_cm3": 8.19, "volume_Å3_per_atom": 12.44, "magnetic_order": "ferromagnetic", "kind_of_order_is_decided_in_this_method": false, "net_moment_μB_per_formula_unit": 1.37, "formation_energy_with_spin_orbit_eV_per_atom": -0.285, "band_gap_with_spin_orbit_eV": 0.0, "states_at_fermi_level_with_spin_orbit_per_eV_per_atom": 0.71, "dimensions_of_bonding": 3, "is_polar": false, "nearest_neighbours_Å": {"Ni–Ni": 2.58, "Sc–Ni": 2.59, "Ni–Sn": 2.6}, "neighbours": {"Sc": "12 Ni (4 at 2.59, 4 at 2.60 and 4 at 2.61 Å) [cuboctahedron]", "Ni1": "8 Ni at 2.60 Å and 4 Sn at 2.61 Å [cuboctahedron]", "Ni2": "4 Sc at 2.59 Å and 8 Ni at 2.61 Å [cuboctahedron]", "Ni3": "8 Ni (4 at 2.58 and 4 at 2.61 Å) and 4 Sc at 2.61 Å [cuboctahedron]", "Ni4": "8 Ni (2 at 2.58, 2 at 2.60 and 4 at 2.61 Å), 2 Sn at 2.60 Å and 2 Sc at 2.60 Å [cuboctahedron]", "Sn": "12 Ni (8 at 2.60 and 4 at 2.61 Å) [cuboctahedron]"}, "shortest_distances_of_other_pairs_Å": {"Sc–Sc": 3.64, "Sc–Sn": 3.67, "Sn–Sn": 3.69}, "lowest_mixture_of_other_formulas": [{"formula": "ScNi4Sn", "space_group": "F-43m", "share_of_atoms": 0.5, "formation_energy_eV_per_atom": -0.379, "structure_is_from": "the Materials Project"}, {"formula": "ScNi4", "space_group": "C2/m", "share_of_atoms": 0.417, "formation_energy_eV_per_atom": -0.329, "structure_is_by_analogy": true}, {"formula": "Ni", "share_of_atoms": 0.083}], "energy_above_that_mixture_meV_per_atom": 41}, "structure": {"cell": {"a": 3.688, "c": 10.982}, "sites": [["Sc", "2g", 0, 0, 0.3341], ["Ni", "1c", 0.5, 0.5, 0], ["Ni", "2e", 0, 0.5, 0.5], ["Ni", "2h", 0.5, 0.5, 0.3314], ["Ni", "4i", 0, 0.5, 0.1667], ["Sn", "1a", 0, 0, 0]], "relaxed_in": "r²SCAN", "before_relaxation": {"source": "a calculated one from the Alexandria database", "space_group": "P4/mmm", "cell": {"a": 3.729, "c": 11.096}, "sites": [["Sc", "2g", 0, 0, 0.3351], ["Ni", "1c", 0.5, 0.5, 0], ["Ni", "2e", 0, 0.5, 0.5], ["Ni", "2h", 0.5, 0.5, 0.332], ["Ni", "4i", 0, 0.5, 0.1669], ["Sn", "1a", 0, 0, 0]]}}, "notes_on_the_results": {"notes": ["The relaxed crystal is itself among the listed phases, one from Alexandria.", "The magnetic order is undecided, since the lowest states are too close to rank with confidence. DFT often gives a metal weak moments that the real one lacks, so this one's may not be real."]}, "run_times": {"relaxation_and_ground_state": ["The learned potential PET-OMat, first guess at the structure, which DFT may not use (12 atoms): 9 s on 4 vCPUs (AMD EPYC).", "r²SCAN single point, 9 runs (12 atoms): from 14 s (288 k-points, light settings) to 2.1 min (288 k-points, spin-polarised, light settings) on 4 vCPUs (Intel Xeon), summing to 6.8 min.", "r²SCAN single point, 4 runs (spin-polarised): from 8 s (12 atoms, 588 k-points) to 1.8 min (24 atoms, 392 k-points) on 16 vCPUs, summing to 2.4 min.", "r²SCAN relaxation (12 atoms, 256 k-points, spin-polarised, 5 steps): 41 s on 16 vCPUs (Intel Xeon).", "r²SCAN single point with band energies (12 atoms, 784 k-points, bands at 149 k-points, spin-polarised): 63 s on 16 vCPUs (Intel Xeon).", "r²SCAN single point with density of states (12 atoms, 128 k-points, 1,024-point k-mesh for the density of states, spin-polarised): 9 s on 16 vCPUs (AMD EPYC).", "r²SCAN+SOC single point with density of states (12 atoms, 128 k-points, 1,024-point k-mesh for the density of states): 25 s on 16 vCPUs (AMD EPYC).", "Together these used 1.7 vCPU-hours."]}}